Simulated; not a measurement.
{"formula": "AgCl", "space_group": "Fm-3m", "property": "the elastic constants, and the bulk, shear and Young's moduli", "method": {"name": "small strains, starting from the crystal as relaxed in RPBE", "program": "our DFT code", "run_in": "RPBE", "as_run": ["Our DFT code strained the relaxed crystal, in RPBE."], "in_general": "The cell is strained slightly along each independent direction, its atoms are relaxed, and the elastic constants are read from the stresses, in the ground state's own method and magnetic order. The moduli are Hill's means for a dense polycrystal at 0 K. They say how a perfect crystal gives at first, and nothing of when it yields or breaks. Our DFT code, VASP or ABINIT gives the forces and stresses, and our own scripts fit the constants to them. Outside our DFT code they also relax the atoms, and they correct VASP's stress for its cutoff."}, "notes": ["Our DFT code strained the relaxed crystal, in RPBE."], "caution": "Some of these results are doubtful; see the notes after them.", "values": {"bulk_modulus_in_GPa": 30, "shear_modulus_in_GPa": 4, "Young's_modulus_in_GPa": 11}, "structure": {"cell": {"a": 5.768}, "sites": [["Ag", "4a", 0, 0, 0], ["Cl", "4b", 0.5, 0.5, 0.5]], "relaxed_in": "RPBE", "starting_structure": "a measured one from the Crystallography Open Database"}, "notes_on_the_results": {"notes": ["Elastic constants in GPa (atoms relaxed under strains of about 1%): C₁₁ = 31.8, C₁₂ = 28.6, C₄₄ = 7.2.", "A polycrystal, by Hill's mean: bulk modulus 29.6 GPa, shear modulus 3.9 GPa, Young's modulus 11.3 GPa, Poisson's ratio 0.44. The crystal is so anisotropic that the mean is only a rough guide, since Reuss's and Voigt's bounds put the shear modulus between 3.0 and 4.9 GPa."]}, "run_times": {"this_calculation": ["Our DFT code, RPBE relaxation in a fixed cell for the elastic constants, 2 runs (2 atoms, 7×7×7 k-mesh, 1 step): 3 s each on 4 vCPUs (Intel Xeon)."]}}